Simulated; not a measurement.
{"formula": "ZnSe", "space_group": "F-43m", "property": "point defect", "of": {"defect": "N on Se's site"}, "method": {"name": "r²SCAN supercell at one k-point, searched from several starting structures in PBEsol, corrected for its size, and set against HSE06's band edges, with the energies of the states that are stable or nearly so from a larger supercell of 128 atoms", "program": "VASP 6.6.1, with our DFT code for the band edges and the permittivity, and pydefect 0.10.1 for the correction", "known_error": "Twenty-four acceptors' levels were 0.26 eV from measured ones on average, and mostly too deep; formation energies were 0.5 eV off for Schottky and Frenkel pairs, nearly all in halides, and a like calculation of neutral oxygen vacancies was 0.8 eV off; those tests had no larger supercell, with which 21 acceptors' error fell from 0.22 to 0.16 eV."}, "notes": ["Charges from +1 to −1 were calculated, in a supercell of 54 atoms whose images lie 12.0 Å apart. There, at one mean-value k-point, away from Γ, VASP relaxed eight defect structures with PBEsol, and then, with r²SCAN, the best at each charge that the defect held. A relaxation stops, often at its first step in the second functional, once it is predicted to gain under 4 meV more in the first or 8 meV in the second, and that gain is counted. One that runs out of steps may have up to 50 meV left. The size correction (after Kumagai and Oba) uses a static permittivity of 9.5.", "N₂ is taken as no richer than at 1000 K and 1 bar, and all else is at 0 K.", "The remaining notes are on the crystal's structure and ground state.", "The gap in r²SCAN is typically 20 to 30% too narrow, by our tests."], "caution": "Some of these results are doubtful; see the notes after them.", "structure": {"cell": {"a": 5.666}, "sites": [["Zn", "4a", 0, 0, 0], ["Se", "4c", 0.25, 0.25, 0.25]], "relaxed_in": "r²SCAN", "starting_structure": "a measured one from the Crystallography Open Database"}, "values": {"host_band_gap_eV": 2.42, "stable_charges": [0, -1], "transition_levels": [{"charges": "0/-1", "above_valence_band_eV": 0.11, "below_conduction_band_eV": 2.31, "kind": "shallow acceptor"}], "formation_energy_with_fermi_level_at_valence_band_top_eV": {"+1": 3.52, "0": 2.79, "-1": 2.9}, "formation_energy_with_fermi_level_in_mid_gap_eV": 1.7, "growth_for_these_energies": {"favours_the_defect": "most", "chemical_potentials_from_elements_at_0_K_eV": {"N": -1.03, "Se": -1.7}, "in_equilibrium_with": ["N₂ gas at 1000 K and 1 bar", "elemental Zn"]}}, "measured": ["Measured on ZnSe (F-43m): defect level above the valence band 112 meV, or 0.112 eV (for N, acceptor, approximate, photoluminescence).", "Measured on ZnSe (F-43m): defect level above the valence band 100 meV (for N, acceptor).", "Measured on ZnSe (F-43m): defect level above the valence band 110 meV (for N, shallow acceptor).", "Measured on ZnSe (F-43m): defect level above the valence band 111 meV (for N, shallow acceptor).", "Measured on ZnSe (F-43m): defect level above the valence band 100 meV, or 0.1 eV (for N, acceptor)."], "ground_state": {"method": "r²SCAN", "program": "our DFT code", "energy_above_hull_meV_per_atom": 0, "magnetic_order": "none"}, "notes_on_the_results": {"notes": ["Aligned by the mean electrostatic potential, HSE06's valence-band top lies 0.33 eV below r²SCAN's, and its conduction-band bottom 0.21 eV above r²SCAN's, whose gap is 1.87 eV with the supercell's settings. Unless it is said below, a deep level stays put while those edges move, so its depth changes by that edge's shift.", "With r²SCAN, VASP also relaxed the states that are stable or nearly so in a larger supercell, of 128 atoms whose images lie 16.0 Å apart, and corrected them likewise. That changed their energies by −0.11 eV at 0 and −0.09 eV at −1. The results include those changes, while the structures and any other state's energy are the first cell's. Counting from the valence-band top, the first cell alone gave (0/−1) shallow, about 0.11 eV from the valence-band top by a hydrogen-like model.", "The level (0/−1) is shallow: no deeper state of its hole was found by a search that began in PBEsol, and a hydrogen-like model with a calculated band mass of 0.74 free-electron masses binds it by roughly 0.11 eV. No positive state was found to be stable in the gap (though the crossing (+1/−1) lies only 0.31 eV inside the valence band).", "At a charge of −1, it has 4 Zn at 1.98 Å, where Se had 4 Zn at 2.45 Å.", "At a charge of +1 it or the atoms near it can rearrange, but the best such structure that was found misses being stable by 0.73 eV where it comes nearest: it has 1 Se at 2.02 Å and 3 Zn at 2.03 Å, where Se had 4 Zn at 2.45 Å (of which 1 Zn is now 4.01 Å away), and lies 1.1 Å off the site, and one Se atom has moved 1.0 Å towards the defect's site.", "Only the nearest neighbours are listed, so longer bonds may be left out. HSE06 often makes so wide a gap too narrow, by a few tenths of an eV or, in the widest, by over 2 eV, so levels may lie further from one edge or both than is given, and one just inside the true gap may be missed. The edges' error also passes into the formation energies of charged states, and of those with a shallow or localised carrier."]}, "run_times": {"this_property": ["Our DFT code, r²SCAN single point (2 atoms, 6×6×6 k-mesh): 4 s on 4 vCPUs (Intel Xeon).", "Our DFT code, HSE06 single point (2 atoms, 6×6×6 k-mesh): 4 s on 16 vCPUs (Intel Xeon).", "Our DFT code, r²SCAN single point with band energies (2 atoms, 7×7×7 k-mesh, bands at 4 k-points): 4 s on 4 vCPUs (Intel Xeon).", "Our DFT code, r²SCAN DFPT Γ-point phonons, permittivity and Born charges with their ground state (2 atoms, 7×7×7 k-mesh, 10×10×10 k-mesh for the density and further k-points of its own for the field's response): 21 s on 4 vCPUs (Intel Xeon).", "pydefect, finite-size charge corrections, 8 runs: 2 to 3 s each on 4 vCPUs, summing to 20 s.", "Its runs, timed or not, include those on the perfect crystal, and any on an element, but not those behind its hull of competing phases."]}}